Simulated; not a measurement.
{"formula": "Ca3SiO4Br2", "space_group": "P-1", "property": "lattice thermal conductivity", "of": {"temperature_K": 300}, "method": {"name": "harmonic phonons by finite displacements in r²SCAN", "program": "Our DFT code for the forces and phonopy 4.13 for the interpolation, with our own scripts for the force constants and sums", "known_error": "In our tests of r²SCAN, 11 of 136 crystals with a measured structure had an imaginary mode, and in 7 crystals whose lowest mode was at 20i to 73i cm⁻¹, VASP's lay within 9 cm⁻¹ of it."}, "notes": ["Wavevectors q are in the reciprocal axes of the conventional cell.", "The remaining notes are on the crystal's structure and ground state.", "The gap in r²SCAN is typically 20 to 30% too narrow, by our tests."], "caution": "Some of these results are doubtful; see the notes after them.", "structure": {"cell": {"a": 5.962, "b": 7.598, "c": 8.407, "alpha": 103.02, "beta": 104.9, "gamma": 90.15}, "sites": [["Ca", "2i", 0.1231, 0.26, 0.0298], ["Ca", "2i", 0.3172, 0.9232, 0.7003], ["Ca", "2i", 0.321, 0.4252, 0.6988], ["Si", "2i", 0.3782, 0.746, 0.9876], ["O", "2i", 0.2145, 0.9142, 0.9665], ["O", "2i", 0.2169, 0.566, 0.9684], ["O", "2i", 0.3991, 0.2108, 0.8447], ["O", "2i", 0.4902, 0.7053, 0.8231], ["Br", "2i", 0.2055, 0.6011, 0.3963], ["Br", "2i", 0.2116, 0.0971, 0.3994]], "relaxed_in": "r²SCAN", "starting_structure": "a calculated one from the Materials Cloud three-dimensional crystals database, as copied in the data set Massive Atomic Diversity"}, "values": {"conductivity_W_per_m_K": null}, "ground_state": {"method": "r²SCAN", "program": "our DFT code", "energy_above_hull_meV_per_atom": 17, "magnetic_order": "none"}, "notes_on_the_results": {"notes": ["No conductivity was calculated, since the Boltzmann equation needs every phonon to be real.", "There are imaginary modes at 2 of the 8 wavevectors that were calculated. The lowest calculated mode is 20i cm⁻¹ at q = (1/2, 0, 1/2). It has 81% of its kinetic energy on Ca and 11% on O. Ca moves furthest. So the crystal would probably distort at 0 K, unless zero-point motion prevents it. Heat can make such a structure stable, which harmonic phonons can't show.", "The remaining notes are on the crystal's structure and ground state.", "The crystal lies 17 meV per atom above another structure of this formula, one built by analogy with a form of Ca₃SiO₄Cl₂, in space group P2_1/c."]}, "run_times": {"this_property": ["Our DFT code, r²SCAN single point, 271 runs: from 9 s (20 atoms, 48 k-points) to 27 s (40 atoms, 24 k-points) on 16 vCPUs (AMD EPYC), summing to 79 min.", "Our DFT code, r²SCAN DFPT permittivity and Born charges with their ground state (20 atoms, 36 k-points, further k-points of its own for the field's response): 30 s on 16 vCPUs (AMD EPYC).", "phonopy, phonon spectrum and thermal properties from given force constants (20 atoms): 10 s on 4 vCPUs (AMD EPYC).", "phonopy, phonon density of states from given force constants (20 atoms): 4 s on 4 vCPUs (AMD EPYC).", "Together these used 21 vCPU-hours."]}}